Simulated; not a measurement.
{"formula": "La2Mo2O7", "space_group": "Pnnm", "property": "effective masses", "method": {"name": "r²SCAN+U without spin–orbit coupling or phonons, as the bare bands' conductivity masses, averaged over each edge's carriers at 300 K", "program": "The DFT code and BoltzTraP2 26.3.1"}, "notes": ["A carrier's mass is the harmonic mean over directions.", "The distance to the next band is the least at one k-point, among the states within 0.1 eV of the edge.", "The moments are held in their order, which a real crystal may have lost at 300 K. Another order, even of nearly the same energy, can halve or double a heavy mass.", "Values are capped at 50 mₑ. A heavier mass is only rough, and the interpolation's noise can make it far too light.", "These masses can depend strongly on the U, and with the same U two codes differed by a quarter in one of our tests. Real carriers in such a crystal may hop as small polarons, which are left out.", "The remaining notes are on the crystal's structure and ground state.", "A real form can lie above another if it is made at high pressure or temperature. DFT can also misrank two forms, as r²SCAN puts rutile above anatase, and hcp Co above bcc.", "The gap in r²SCAN+U may be too narrow, but a U on Mo or W can also open a gap in a crystal that is really a metal.", "r²SCAN+U can choose the wrong magnetic order, or give one to a crystal that really has none."], "caution": "Some of these results are doubtful; see the notes after them.", "structure": {"cell": {"a": 6.041, "b": 12.413, "c": 3.929}, "sites": [["La", "4g", 0.3974, 0.3445, 0], ["Mo", "4g", 0.3111, 0.0534, 0], ["O", "2a", 0, 0, 0], ["O", "4g", 0.1461, 0.201, 0], ["O", "4g", 0.2295, 0.5437, 0], ["O", "4g", 0.3882, 0.8839, 0]], "relaxed_in": "r²SCAN+U (U = 2.7 eV on Mo)", "starting_structure": "a measured one from the Crystallography Open Database"}, "values": {"electron_mass_mₑ": 1.4, "electron_masses_by_direction_mₑ": {"along c": 0.81, "along a": 1.2, "along b": "over 50"}, "electron_density_of_states_mass_mₑ": 5.5, "effective_density_of_conduction_states_at_300_K_per_cm3": 3.2e+20, "distance_to_the_next_conduction_band_of_its_spin_eV": 0.0, "hole_mass_mₑ": 5.4, "hole_masses_by_direction_mₑ": {"along c": 4.3, "along a": 4.8, "along b": 8.9}, "hole_density_of_states_mass_mₑ": 12, "effective_density_of_valence_states_at_300_K_per_cm3": 9.9e+20, "distance_to_the_next_valence_band_of_its_spin_eV": 0.0}, "ground_state": {"method": "r²SCAN+U", "program": "dft", "energy_above_hull_meV_per_atom": 67, "magnetic_order": "antiferromagnetic"}, "notes_on_the_results": {"notes": ["Electrons: 0.81 mₑ along c, 1.17 along a and 670 along b, with a harmonic mean of 1.43. Their density-of-states mass, with all bands and valleys, is 5.48 mₑ. Two bands of one spin meet at the edge.", "The magnetic cell is twice as large as the crystal's primitive cell. That folds the bands, so the next band can be the same one, brought from another wavevector.", "The remaining notes are on the crystal's structure and ground state.", "The crystal lies 67 meV per atom above another structure of this formula, one built by analogy with a form of Sm₂Mo₂O₇, in space group I4_1/a.", "A U works against bonds between atoms of Mo or W, and favours moments in their place: in our tests with r²SCAN, it removed the pairs of MoO₂'s measured structure, and took the real La₂Mo₂O₇ from 9 to 67 meV per atom above the hull. This crystal has such bonds, so its energy above the hull is probably too high. Here such atoms have moments and lie near enough to bond, so those moments, the structure and any gap may be false."], "on_the_method": {"known_error": "We have no test on magnets or on bands as narrow as its holes', whose masses depend strongly on the functional and the U, and whose real carriers often hop as small polarons."}}, "run_times": {"this_property": ["r²SCAN+U single point with band energies, 9 runs (44 atoms, 72 k-points, spin-polarised): from 2.5 min (bands at 28 k-points) to 18 min (bands at 234 k-points) on 16 vCPUs, summing to 80 min.", "BoltzTraP2, band interpolation and Boltzmann transport (44 atoms, 24 bands, 645 irreducible k-points): 20 s on 4 vCPUs (AMD EPYC).", "Together these used 21 vCPU-hours."]}}